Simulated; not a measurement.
{"formula": "Sc12Co6Al", "space_group": "Im-3", "property": "magnetic ordering temperature, exchange couplings and magnons", "method": {"name": "r²SCAN linear response, with a classical Monte Carlo", "program": "The DFT code and UppASD 6.0.2"}, "notes": ["The spins are turned slightly, with all the electrons free to relax, and the energy is mapped on E = −Σ J e·e over pairs of unit vectors, so a positive J favours parallel spins.", "The Curie–Weiss temperature is much rougher than an ordering temperature, and can have the wrong sign where couplings compete.", "A coupling's neighbours are the number of such pairs that an atom of its first site has, on average.", "The remaining notes are on the crystal's structure and ground state.", "r²SCAN puts the magnetic metals Cr, Fe and Co too low in energy beside many of their compounds, so one that has been made can seem unstable, most of all where that element is among its competing phases.", "r²SCAN can give a metal moments that are too large, or that the real one lacks, and can choose the wrong order."], "caution": "Some of these results are doubtful; see the notes after them.", "values": {"curie_temperature_K": 220, "mean_field_temperature_K": 307, "curie_weiss_temperature_K": 307, "model_keeps_the_order": true, "magnon_bandwidth_meV": 317, "mean_spins_by_hirshfeld_partitioning_μB": {"Co": 0.72}, "chief_couplings": [{"pair": "Co–Co", "distance_Å": 2.15, "neighbours": 1, "J_meV": 30.8}, {"pair": "Co–Co", "distance_Å": 3.57, "neighbours": 4, "J_meV": 4.6}, {"pair": "Co–Co", "distance_Å": 5.66, "neighbours": 4, "J_meV": 3.4}, {"pair": "Co–Co", "distance_Å": 5.73, "neighbours": 8, "J_meV": 1.4}, {"pair": "Co–Co", "distance_Å": 6.75, "neighbours": 4, "J_meV": -1.1}, {"pair": "Co–Co", "distance_Å": 8.96, "neighbours": 2, "J_meV": 1.3}, {"pair": "Co–Co", "distance_Å": 8.96, "neighbours": 4, "J_meV": 0.7}]}, "structure": {"cell": {"a": 8.96}, "sites": [["Sc", "24g", 0, 0.1942, 0.295], ["Co", "12e", 0.1198, 0, 0.5], ["Al", "2a", 0, 0, 0]], "relaxed_in": "r²SCAN", "starting_structure": "a calculated one from the Alexandria database"}, "ground_state": {"method": "r²SCAN", "program": "dft", "energy_above_hull_meV_per_atom": 55, "magnetic_order": "ferrimagnetic"}, "notes_on_the_results": {"notes": ["In this calculation it is a metal. The moment on Sc (0.28 μB) counts as induced, and not as a spin. Induced moments are by Hirshfeld's partitioning. The spins of Co are given the atoms' own moments, by Hirshfeld's partitioning, since the DFT code's figure for the moment that turns with each is much smaller, or of the other sign. The magnons depend on that choice, and are rough.", "All of one atom's couplings add up to: Co +79.4 meV. The model fades them out between 12 and 24 Å, and each sum is of the faded ones, though the chief couplings are given whole.", "In the model this order is stable against every small turn, so no spiral, canting or other order lies lower.", "Moments this small change their size as they turn, which the model leaves out, so the temperatures may be wrong by a factor of two or more.", "The magnons are from linear spin-wave theory without anisotropy, and the stiffness D of ħω = Dq² is 3640 meV Å². That is an exchange stiffness A of 3.8 pJ/m. The stiffness is for the crystal's own net moment, which is 0.22 times the sum of the model's spins. With the two so far apart, neither stiffness is given as a value. The higher magnons would be broadened by the electrons' spin flips. The model holds these small moments at a fixed size, so its magnons may be far off.", "The response is on a k-mesh of 256 points, with a smearing of 0.1 eV.", "A metal's distant couplings converge slowly. In our test on 142 metals of up to 16 atoms, by the force theorem, a k-mesh 1.5 times as fine, with the couplings faded out by 36 Å, changed the mean-field temperature by a median 1%. It changed those stiffnesses and magnon speeds that we would give as values by a median 3%, and one in ten by over 14%, and it reversed the order's stability against small turns in 9 of the metals."]}, "run_times": {"this_property": ["r²SCAN single point (19 atoms, 4×4×4 k-mesh, spin-polarised, light settings): 19 s on 4 vCPUs (AMD EPYC).", "r²SCAN single point with exchange couplings (19 atoms, 256 k-points, spin-polarised): 12 min on 16 vCPUs (Intel Xeon).", "UppASD, classical Heisenberg Monte Carlo temperature scan with the model's ground state and spin waves (6 spins and 2,991 couplings per cell, supercells of some thousands of spins): 5.3 min on 2 vCPUs (AMD EPYC).", "Together these used 3.4 vCPU-hours."]}}